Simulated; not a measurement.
{"formula": "NiGeF4", "space_group": "Pmn2_1", "property": "effective masses", "method": {"name": "r²SCAN+U without spin–orbit coupling or phonons, as the bare bands' conductivity masses, averaged over each edge's carriers at 300 K", "program": "The DFT code and BoltzTraP2 26.3.1"}, "notes": ["The layers lie in the ac plane.", "A carrier's mass is the harmonic mean over directions.", "The distance to the next band is the least at one k-point, among the states within 0.1 eV of the edge.", "The moments are held in their order, which a real crystal may have lost at 300 K. Another order, even of nearly the same energy, can halve or double a heavy mass.", "Values are capped at 50 mₑ. A heavier mass is only rough, and the interpolation's noise can make it far too light.", "These masses can depend strongly on the U, and with the same U two codes differed by a quarter in one of our tests. Real carriers in such a crystal may hop as small polarons, which are left out.", "The remaining notes are on the crystal's structure and ground state.", "In our tests on five chlorides and bromides, the gap in r²SCAN with a U was up to 1.5 eV too narrow. We have tested no fluoride, whose gap may be several eV too narrow.", "r²SCAN+U can choose the wrong magnetic order, or give one to a crystal that really has none."], "caution": "Some of these results are doubtful; see the notes after them.", "values": {"electron_mass_mₑ": 5.6, "electron_masses_by_direction_mₑ": {"along a": 2.7, "along c": 6.2, "along b": "over 50"}, "electron_mass_within_layers_mₑ": 3.8, "electron_density_of_states_mass_mₑ": 7.4, "effective_density_of_conduction_states_at_300_K_per_cm3": 5e+20, "distance_to_the_next_conduction_band_of_its_spin_eV": 0.0, "hole_mass_mₑ": 6.0, "hole_masses_by_direction_mₑ": {"along a": 4.4, "along c": 5.8, "along b": 9.7}, "hole_mass_within_layers_mₑ": 5.0, "hole_density_of_states_mass_mₑ": 8.9, "effective_density_of_valence_states_at_300_K_per_cm3": 6.7e+20, "distance_to_the_next_valence_band_of_its_spin_eV": 0.0}, "structure": {"cell": {"a": 5.53, "b": 6.774, "c": 4.862}, "sites": [["Ni", "2a", 0, 0.035, 0], ["Ge", "2a", 0, 0.6687, 0.4266], ["F", "2a", 0, 0.293, 0.1436], ["F", "2a", 0, 0.7925, 0.7646], ["F", "4b", 0.2201, 0.874, 0.2638]], "relaxed_in": "r²SCAN+U (U = 2.4 eV on Ni)", "starting_structure": "a calculated one from the Alexandria database"}, "ground_state": {"method": "r²SCAN+U", "program": "dft", "energy_above_hull_meV_per_atom": 173, "magnetic_order": "antiferromagnetic"}, "notes_on_the_results": {"notes": ["Electrons: 2.71 mₑ along a, 6.21 along c and 340 along b, with a harmonic mean of 5.63. Within the layers the mass runs from 2.71 mₑ along a to 6.21 along c, with a harmonic mean of 3.77. Their density-of-states mass, with all bands and valleys, is 7.39 mₑ. Two bands of one spin meet at the edge, to within 5 meV.", "Two bands of one spin meet at the valence top, to within 5 meV.", "The magnetic cell is twice as large as the crystal's primitive cell. That folds the bands, so the next band can be the same one, brought from another wavevector.", "The remaining notes are on the crystal's structure and ground state.", "The crystal's relaxation moved far from the starting structure."], "on_the_method": {"known_error": "We have no test on magnets or on bands as narrow as its electrons' and holes', whose masses depend strongly on the functional and the U, and whose real carriers often hop as small polarons."}}, "run_times": {"this_property": ["r²SCAN+U single point with band energies, 6 runs (24 atoms, 100 k-points, spin-polarised): from 23 s (bands at 1 k-point) to 2.5 min (bands at 320 k-points) on 16 vCPUs (AMD EPYC), summing to 9.0 min.", "BoltzTraP2, band interpolation and Boltzmann transport (24 atoms, 20 bands, 306 irreducible k-points): 6 s on 4 vCPUs (Intel Xeon).", "Together these used 2.4 vCPU-hours."]}}